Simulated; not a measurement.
{"formula": "LiNiO2", "space_group": "P2_1/c", "property": "effective masses", "method": {"name": "r²SCAN+U without spin–orbit coupling or phonons, as the bare bands' conductivity masses, averaged over each edge's carriers at 300 K", "program": "The DFT code and BoltzTraP2 26.3.1"}, "notes": ["A carrier's mass is the harmonic mean over directions.", "The distance to the next band is the least at one k-point, among the states within 0.1 eV of the edge.", "The masses are averaged over magnetic domains.", "The moments are held in their order, which a real crystal may have lost at 300 K. Another order, even of nearly the same energy, can halve or double a heavy mass.", "These masses can depend strongly on the U, and with the same U two codes differed by a quarter in one of our tests. Real carriers in such a crystal may hop as small polarons, which are left out.", "The remaining notes are on the crystal's structure and ground state.", "In our tests on oxides, the gap in r²SCAN with a U missed measured ones by 0.5 eV on average, and was about as often too wide as too narrow.", "r²SCAN+U can choose the wrong magnetic order, or give one to a crystal that really has none."], "caution": "Some of these results are doubtful; see the notes after them.", "structure": {"cell": {"a": 4.926, "b": 2.919, "c": 4.887, "beta": 107.5}, "sites": [["Li", "2a", 0, 0, 0], ["Ni", "2d", 0.5, 0, 0.5], ["O", "4e", 0.2758, 0.0506, 0.753]], "relaxed_in": "r²SCAN+U (U = 2.4 eV on Ni)", "starting_structure": "a calculated one from the Open Quantum Materials Database"}, "values": {"electron_mass_mₑ": 4.2, "electron_masses_by_direction_mₑ": {"along b": 3.6, "at 14° from c": 3.9, "at 14° from the normal to the bc plane": 5.5}, "electron_density_of_states_mass_mₑ": 10, "effective_density_of_conduction_states_at_300_K_per_cm3": 8e+20, "distance_to_the_next_conduction_band_of_its_spin_eV": 0.0, "hole_mass_mₑ": 1.4, "hole_masses_by_direction_mₑ": {"along b": 1.0, "at 5° from the normal to the ab plane": 1.3, "at 5° from a": 2.6}, "hole_density_of_states_mass_mₑ": 1.8, "effective_density_of_valence_states_at_300_K_per_cm3": 6.1e+19, "distance_to_the_next_valence_band_of_its_spin_eV": 0.01}, "ground_state": {"method": "r²SCAN+U", "program": "dft", "energy_above_hull_meV_per_atom": 4, "magnetic_order": "antiferromagnetic"}, "notes_on_the_results": {"notes": ["The gap of these bands, 0.64 eV, is well under HSE06's, 2.17, but HSE06 can overstate the gaps of such compounds, so either may be the nearer.", "The magnetic cell is twice as large as the crystal's primitive cell. That folds the bands, so the next band can be the same one, brought from another wavevector."], "on_the_method": {"known_error": "We have no test on magnets or on bands as narrow as its electrons', whose masses depend strongly on the functional and the U, and whose real carriers often hop as small polarons."}}, "run_times": {"this_property": ["r²SCAN+U single point with band energies, 6 runs (16 atoms, 300 k-points, spin-polarised): from 19 s (bands at 1 k-point) to 58 s (bands at 320 k-points) on 16 vCPUs (Intel Xeon), summing to 3.6 min.", "BoltzTraP2, band interpolation and Boltzmann transport (16 atoms, 8 bands, 730 irreducible k-points): 20 s on 4 vCPUs (AMD EPYC).", "Together these used 58 vCPU-minutes."]}}